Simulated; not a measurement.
{"formula": "Sr2SbO2Se2", "space_group": "C2/m", "property": "electric field gradients and quadrupole couplings", "method": {"name": "r²SCAN", "program": "dft", "known_error": "In our tests on 74 crystals, 83 quadrupole couplings of various elements lay typically 10% from the measured ones, and within 25% four times in five, though small ones can be far off."}, "notes": ["The gradients are for atoms at rest. Vzz is the tensor's principal value of largest size. A coupling is the size of eQVzz/h, for the isotope's tabulated quadrupole moment Q (Stone, IAEA, INDC(NDS)-0833, 2021).", "Spin–orbit coupling is left out, which can move the gradients at and beside Sb. In our tests it moved some heavy elements' by next to nothing, and Bi's in Bi₂Se₃ by over half."], "caution": "Some of these results are doubtful; see the notes after them.", "structure": {"cell": {"a": 12.439, "b": 3.927, "c": 7.376, "beta": 120.74}, "sites": [["Sr", "4i", 0.1944, 0, 0.7472], ["Sb", "2a", 0, 0, 0], ["O", "4i", 0.184, 0, 0.0743], ["Se", "4i", 0.4482, 0, 0.6917]], "relaxed_in": "r²SCAN", "starting_structure": "a calculated one from the Alexandria database"}, "values": {"sites": {"Sr": {"Vzz_1e21_V_per_m2": 5.19, "asymmetry": 0.67, "isotope": "87Sr", "quadrupole_coupling_size_MHz": 38.2, "highest_NQR_line_MHz": 6.14}, "Sb": {"Vzz_1e21_V_per_m2": -12.6, "asymmetry": 0.26, "Vzz_axis": "towards a neighbouring O", "isotope": "121Sb", "quadrupole_coupling_size_MHz": 166, "highest_NQR_line_MHz": 49.1}, "O": {"Vzz_1e21_V_per_m2": 7.12, "asymmetry": 0.09, "isotope": "17O", "quadrupole_coupling_size_MHz": 4.41, "highest_NQR_line_MHz": 1.32}, "Se": {"Vzz_1e21_V_per_m2": -22.3, "asymmetry": 0.23}}}, "ground_state": {"method": "r²SCAN", "program": "dft", "energy_above_hull_meV_per_atom": 138, "magnetic_order": "none"}, "notes_on_the_results": {"notes": ["By Löwdin's projections, Sb's p orbital along the axis of Vzz holds 0.61 electrons, and the two across it 0.75 each on average. These counts move charge from anions to cations, so they compare only between sites with like neighbours, and to about 0.03 electron. In our tests an imbalance of under 0.2 electron followed the gradient poorly.", "At Sr, O and Se, a coarser mesh of k-points may change the gradient by up to a quarter, or by 0.04 × 10²¹ V/m² where it is small."]}, "run_times": {"this_property": ["r²SCAN single point with electric field gradients, 2 runs (7 atoms): 17 s (1,280 k-points) and 29 s (2,673 k-points) on 16 vCPUs (AMD EPYC).", "r²SCAN single point (7 atoms, 640 k-points): 15 s on 16 vCPUs (AMD EPYC).", "Together these used 16 vCPU-minutes."]}}